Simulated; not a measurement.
{"formula": "Ba2SrMoO6", "space_group": "I4/m", "property": "orbital make-up of the electronic states", "method": {"name": "r²SCAN, with Löwdin's projections of the states", "program": "our DFT code", "known_error": "In our tests on 61 crystals, our DFT code and VASP agreed within 0.05 eV on a centre and 1 point on a share nine times in ten, but another choice of orbitals often changes a share by 10 to 60% of itself, and typically moves a centre by 0.1 eV, or by 0.3 for an early metal's d and 0.7 for a metal's p."}, "notes": ["Our DFT code projects the states on free atoms' orbitals, made orthogonal by Löwdin's method, and our own script averages over energy, so counts and shares are approximate.", "A shell's centre is the mean energy of the middle 80% of its filled states, over all its element's atoms, and its marks are the means around their 10% and 90% points. Its count includes its share of the bonds, so a formally empty shell has one too.", "What a shell has below the lowest energy that is counted, as in the 2s bands of N, O and F, is left out, so its count can be short.", "Energies are from the valence-band top, and states are counted down to −12 eV, or −17 for Ba 5p. A shell may have gaps between its marks, so its centre is a mean and needn't be a level. Weight in a distant band can pull a mark far out, and the centre too.", "The shares of the highest filled and the lowest empty state are means over any states that are degenerate with them. Those within 0.3 eV can differ, since a flatter band nearby can outweigh that state.", "The rest of the states lies in shells that aren't named, such as most elements' outer s, or in no orbital, as between the atoms. Most metals' empty p shells aren't projected on, so their neighbours' counts and shares take in part of that weight.", "The empty d shells of Ba and Sr are projected on for the shares, and not for the counts.", "The d shells of Ba and Sr are wide enough to take in part of the neighbours' states, so their weight in the filled states can be too high.", "These states are calculated without spin–orbit coupling, which would split Ba 5p.", "The remaining notes are on the crystal's structure and ground state.", "The gap in r²SCAN is typically 20 to 30% too narrow, by our tests."], "values": {"filled_shells": {"Ba 5p": {"electrons_per_atom": 5.9, "centre_eV": -10.76, "lower_mark_eV": -11.0, "upper_mark_eV": -10.3}, "Mo 4d": {"electrons_per_atom": 3.3, "centre_eV": -3.71, "lower_mark_eV": -4.2, "upper_mark_eV": -3.4}, "O 2p": {"electrons_per_atom": 5.1, "centre_eV": -1.59, "lower_mark_eV": -3.8, "upper_mark_eV": -0.3}}, "shares_within_0.3_eV_of_the_valence_band_top_percent": {"O 2p": 95, "Ba 5d": 2, "Sr 4d": 1, "the rest": 2}, "shares_within_0.3_eV_of_the_conduction_band_bottom_percent": {"Mo 4d": 61, "O 2p": 17, "Sr 4d": 9, "Ba 5d": 9, "the rest": 4}, "shares_of_the_highest_filled_state_percent": {"O 2p": 96, "Ba 5d": 1, "the rest": 3}, "shares_of_the_lowest_empty_state_percent": {"Mo 4d": 62, "O 2p": 12, "Sr 4d": 12, "Ba 5d": 10, "the rest": 4}}, "structure": {"cell": {"a": 6.016, "c": 8.695}, "sites": [["Ba", "4d", 0, 0.5, 0.25], ["Sr", "2a", 0, 0, 0], ["Mo", "2b", 0, 0, 0.5], ["O", "4e", 0, 0, 0.2779], ["O", "8h", 0.2266, 0.3344, 0]], "relaxed_in": "r²SCAN", "starting_structure": "a calculated one from the Open Quantum Materials Database"}, "ground_state": {"method": "r²SCAN", "program": "our DFT code", "energy_above_hull_meV_per_atom": 0, "magnetic_order": "none"}, "notes_on_the_results": {"notes": ["The highest energy at which Ba 5p holds most of the states is −10.50 eV, and the next band begins 6.15 eV above that."]}, "run_times": {"this_property": ["Our DFT code, r²SCAN single point with density of states, 2 runs (10 atoms, 6×6×6 k-mesh, 13×13×13 k-mesh for the density of states): 16 to 19 s each on 16 vCPUs (AMD EPYC).", "Of these, the runs added for the analysis of the shells (methods run: r²SCAN) used 4.3 vCPU-minutes.", "Of these, the runs added for the analysis of the band edges (methods run: r²SCAN) used 5.1 vCPU-minutes.", "A calculation may also rest on runs that weren't added for it."]}}